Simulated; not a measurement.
{"title": "Infrared bands before and after a step. Si₂H₆(g) → Si₂H₅* + H*, at two bonded surface atoms (bare Si and bare Ge) on otherwise H-covered Si(110)", "sort": "dissociative adsorption", "process": "epitaxy on Si from the vapour, or its doping, pretreatment or contamination", "equation": "Si₂H₆(g) → Si₂H₅* + H*", "surface": "H-covered Si(110): unreconstructed. Each dangling bond bears H, except at the reacting site. The site is two bonded surface atoms (Si and Ge), which are bare. What it costs to uncover a site isn't counted. In the equation, * marks a group on the surface.", "molecules": ["disilane"], "series": [{"series": "dissociative adsorption, as the site's atoms change (reaction: Si₂H₆(g) → Si₂H₅* + H*; crystal: Si; face: (110); cover of the other sites: H; site: two bonded surface atoms)", "what_changes": "the site's atoms", "here": "at two bonded surface atoms (bare Si and bare Ge)"}, {"series": "dissociative adsorption, as the face changes (reaction: Si₂H₆(g) → Si₂H₅* + H*; crystal: Si; cover of the other sites: H; site's atoms: Si and Ge)", "what_changes": "the face", "here": "(110), at two bonded surface atoms (bare Si and bare Ge)"}, {"series": "dissociative adsorption, as the reaction changes (crystal: Si; face: (110); cover of the other sites: H; at two bonded surface atoms (bare Si and bare Ge))", "what_changes": "the reaction", "here": "Si₂H₆(g) → Si₂H₅* + H*"}], "method": {"structures": "The slab has 5 atomic layers, and was built at the bulk's r²SCAN+rVV10 lattice constants. Its lowest layer is held, as is the underside's ending of H. The top's reconstruction and cover were chosen, and weren't tested against others. A learned potential (or in a few steps a rule) proposed the step's product, and r²SCAN+rVV10 in our DFT code relaxed it and the surface before the step. Lower forms may exist. The periodic cell is 11.53 by 10.87 Å at 90°, with about 10 Å of vacuum along z. For this record each method relaxed all but the 24 held atoms again, in that same cell, by our quasi-Newton optimiser on VASP's forces, to 0.015 eV/Å unless a doubt says otherwise.", "dft": "Plane-wave PAW DFT in VASP 6.6.1, with a cutoff of 520 eV, a 2×2 mesh of k-points shifted from Γ by 0.5 and 0.5 of a step, Gaussian smearing of 0.02 eV, a dipole correction, and no spin unless a note says so. A value is r²SCAN+rVV10's unless it names another method.", "vibrations": "Each method's force constants are from central differences of its forces, at ±0.03 Å, or ±0.015 Å for an H on C, N, O, F or another H. Only the atoms whose positions are listed move: the added and the reacting groups, some other groups whose bond to H the step stretches, shortens or turns, and some of the atoms that hold them. The others are held in place, and atoms that a translation of the slab relates share their constants.", "bands": "A band gathers nearby modes with one assignment, and gives their summed intensity and their mean wavenumber, weighted by the intensities of r²SCAN+rVV10's modes. Another method's modes, and those with every moving H replaced by D, are matched by overlap, and left out where that is poor. Modes under 300 cm⁻¹ aren't given, nor the slab's own, nor most that are dark because like groups move out of phase. A band's coupling is the kinetic energy that the held neighbours would have as free masses, as a share of its own. It's stated from 4%, where the band is less sure, and the band is left out from 8%, or from 30% for a ligand's own motion. Some that are given still lie among the slab's own phonons, and would mix with them.", "assignments": "Our code makes the assignments, by each bond's share of the potential energy and the bends' kinetic energies. Shares are rough for bends, and for bonds in a ring or a bridge, so a name with a share under half is unsure too. “On” lists a group's bonded neighbours, and a dash says nothing of a bond's order. Symmetric and antisymmetric compare a bridge's bonds to like atoms, and otherwise the like bonds of the atom that is named first. A force constant is the Cartesian one between the bond's two atoms, along the bond, and not a valence one.", "intensities": "An intensity is the usual double-harmonic one, per mole of cells, for only the named directions of the field. The normal one is from the slope of the whole cell's dipole, so it includes the slab's screening, and is that for a field in the vacuum. That slope is found from the forces in fields of ±0.1 V/Å. The in-plane one sums both directions, from PBEsol's Born charges by perturbation theory, with no dipole correction. These are rough on so few k-points, and what their sum misses zero by is taken off the slab's own heavy atoms. ", "anharmonicity": "“With anharmonicity” is an estimate for stretches of H, which takes each bond as a Morse oscillator whose exponent is from DFT's forces at ±0.06 Å, with one exponent for all of a carbon's H. It's rough for hydrogen-bonded groups."}, "known_errors": ["Against 31 measured bands of groups on semiconductors, r²SCAN+rVV10's wavenumbers (with anharmonicity for stretches of H, and otherwise harmonic) are a median 0.6% off, or 12 cm⁻¹, with 12 too high. 30 are within 6%, and the worst is 7% off. Of 23 differences of 20 cm⁻¹ or more between like bands, 23 have the right sign, and their median error is 30%. That passed our marks, which were a median of 2.5%, nine in ten within 6%, four signs in five, and differences to 50%.", "Intensities weren't checked on surfaces. In 21 measured bands of 8 small gases, r²SCAN+rVV10's are a median 18% off, and lie between 0.7 and 1.6 times the measured ones, which are themselves unsure by 10 to 20%.", "The former's intensities of over 10 km/mol changed by a median of under 1% (at most 87%).", "The former's intensities of over 10 km/mol changed by a median 3% (at most 25%).", "Wavenumbers are unscaled, and are for this one structure at rest, with its periodic images moving in phase. Overtones, Fermi resonances, line widths, temperature, other conformers and sites, and coupling to groups that are held are all left out."], "before_the_step": {"moving_atoms": "SiH", "modes_given": "3 of 6", "bands": [{"assignment": "Si–H stretch of SiH on Ge and two Si", "at": "Si4", "modes": 1, "harmonic_per_cm": {"r²SCAN+rVV10": 2131, "rev-vdW-DF2": 2050, "PBEsol": 2065}, "with_anharmonicity_per_cm": 2050, "harmonic_with_D_per_cm": 1532, "bond_Å": {"r²SCAN+rVV10": 1.497, "rev-vdW-DF2": 1.511, "PBEsol": 1.512}, "force_constant_eV_per_Å2": 15.6}, {"assignment": "bend of SiH on Ge and two Si", "at": "Si4", "modes": 2, "harmonic_per_cm": {"r²SCAN+rVV10": 622, "rev-vdW-DF2": 597, "PBEsol": 583}, "range_per_cm": [615, 636], "harmonic_with_D_per_cm": 460, "normal_intensity_km_per_mol": {"r²SCAN+rVV10": 1.3, "rev-vdW-DF2": 1.4, "PBEsol": 0.9}}], "agreement": "rev-vdW-DF2's wavenumbers lie a mean 3.9% below r²SCAN+rVV10's. PBEsol's wavenumbers lie a mean 4.7% below r²SCAN+rVV10's.", "positions_Å": "Si4 1.93 2.68 13.63; H75 1.85 3.59 14.81"}, "after_the_step": {"moving_atoms": "GeSi₄H₇", "modes_given": "21 of 36", "bands": [{"assignment": "antisymmetric Si–H stretch of SiH₃ on Si", "at": "Si83", "modes": 1, "harmonic_per_cm": {"r²SCAN+rVV10": 2226, "rev-vdW-DF2": 2156, "PBEsol": 2157}, "with_anharmonicity_per_cm": 2149, "harmonic_with_D_per_cm": 1609, "bond_Å": {"r²SCAN+rVV10": 1.483, "rev-vdW-DF2": 1.495, "PBEsol": 1.498}, "force_constant_eV_per_Å2": 16.8}, {"assignment": "Si–H stretch of SiH₃ on Si", "at": "Si83", "modes": 2, "harmonic_per_cm": {"r²SCAN+rVV10": 2207, "rev-vdW-DF2": 2137, "PBEsol": 2134}, "range_per_cm": [2193, 2215], "by_field_per_cm": {"normal": 2195, "in_plane": 2213}, "with_anharmonicity_per_cm": 2130, "harmonic_with_D_per_cm": 1583, "bond_Å": {"r²SCAN+rVV10": 1.486, "rev-vdW-DF2": 1.497, "PBEsol": 1.501}, "force_constant_eV_per_Å2": 16.6}, {"assignment": "Si–H stretch of SiH₂ on Ge and Si", "at": "Si84", "modes": 2, "harmonic_per_cm": {"r²SCAN+rVV10": 2174, "rev-vdW-DF2": 2101, "PBEsol": 2105}, "range_per_cm": [2162, 2184], "by_field_per_cm": {"normal": 2168, "in_plane": 2174}, "with_anharmonicity_per_cm": 2096, "harmonic_with_D_per_cm": 1563, "bond_Å": {"r²SCAN+rVV10": 1.491, "rev-vdW-DF2": 1.503, "PBEsol": 1.506}, "force_constant_eV_per_Å2": 16.1}, {"assignment": "Si–H stretch of SiH on Ge and two Si", "at": "Si4 Si5", "modes": 2, "harmonic_per_cm": {"r²SCAN+rVV10": 2147, "rev-vdW-DF2": 2068, "PBEsol": 2082}, "range_per_cm": [2144, 2150], "with_anharmonicity_per_cm": 2068, "harmonic_with_D_per_cm": 1544, "bond_Å": {"r²SCAN+rVV10": 1.495, "rev-vdW-DF2": 1.508, "PBEsol": 1.509}, "force_constant_eV_per_Å2": 15.8}, {"assignment": "antisymmetric deformation of SiH₃ on Si", "at": "Si83", "modes": 2, "harmonic_per_cm": {"r²SCAN+rVV10": 945, "rev-vdW-DF2": 911, "PBEsol": 887}, "range_per_cm": [941, 952], "by_field_per_cm": {"normal": 941, "in_plane": 948}, "harmonic_with_D_per_cm": 677}, {"assignment": "scissor of SiH₂ on Ge and Si", "at": "Si84", "modes": 1, "harmonic_per_cm": {"r²SCAN+rVV10": 911, "rev-vdW-DF2": 881, "PBEsol": 858}, "harmonic_with_D_per_cm": 663}, {"assignment": "umbrella of SiH₃ on Si", "at": "Si83", "modes": 1, "harmonic_per_cm": {"r²SCAN+rVV10": 865, "rev-vdW-DF2": 837, "PBEsol": 811}, "harmonic_with_D_per_cm": 639}, {"assignment": "wag of SiH₂ on Ge and Si", "at": "Si84", "modes": 1, "harmonic_per_cm": {"r²SCAN+rVV10": 723, "rev-vdW-DF2": 698, "PBEsol": 673}, "harmonic_with_D_per_cm": 548}, {"assignment": "twist of SiH₂ on Ge and Si", "at": "Si84", "share_percent": 74, "mixed_with": "rock of SiH₃ on Si (22%)", "modes": 1, "harmonic_per_cm": {"r²SCAN+rVV10": 702, "rev-vdW-DF2": 675, "PBEsol": 660}, "harmonic_with_D_per_cm": 509, "normal_intensity_km_per_mol": {"r²SCAN+rVV10": 1.0, "rev-vdW-DF2": 0.8, "PBEsol": 0.9}}, {"assignment": "bend of SiH on Ge and two Si", "at": "Si4 Si5", "modes": 4, "harmonic_per_cm": {"r²SCAN+rVV10": 629, "rev-vdW-DF2": 606, "PBEsol": 590}, "range_per_cm": [625, 636], "harmonic_with_D_per_cm": 472}, {"assignment": "rock of SiH₃ on Si", "at": "Si83", "share_percent": 67, "modes": 2, "harmonic_per_cm": {"r²SCAN+rVV10": 510, "rev-vdW-DF2": 489, "PBEsol": 476}, "range_per_cm": [505, 518], "by_field_per_cm": {"normal": 505, "in_plane": 511}, "harmonic_with_D_per_cm": 385}, {"assignment": "Si–Si stretch of SiH₃ on Si", "at": "Si83", "share_percent": 68, "mixed_with": "Ge–Si stretch of SiH₂ on Ge and Si (23%)", "modes": 1, "harmonic_per_cm": {"r²SCAN+rVV10": 451, "rev-vdW-DF2": 434, "PBEsol": 437}, "normal_intensity_km_per_mol": {"r²SCAN+rVV10": 0.9, "rev-vdW-DF2": 0.9, "PBEsol": 2.5}, "bond_Å": {"r²SCAN+rVV10": 2.339, "rev-vdW-DF2": 2.351, "PBEsol": 2.34}, "force_constant_eV_per_Å2": 9.5}, {"assignment": "rock of SiH₂ on Ge and Si", "at": "Si84", "share_percent": 63, "mixed_with": "rock of SiH₃ on Si (24%)", "coupling_percent": 7, "modes": 1, "harmonic_per_cm": {"r²SCAN+rVV10": 328, "rev-vdW-DF2": 313, "PBEsol": 305}, "harmonic_with_D_per_cm": 239, "normal_intensity_km_per_mol": {"r²SCAN+rVV10": 0.4, "rev-vdW-DF2": 0.5, "PBEsol": 0.4}}], "agreement": "rev-vdW-DF2's wavenumbers lie a mean 3.6% below r²SCAN+rVV10's, and it agrees on the order of 20 of 20 pairs of bands 20 to 200 cm⁻¹ apart. PBEsol's wavenumbers lie a mean 5.1% below r²SCAN+rVV10's, and it agrees on the order of 20 of 20 pairs of bands 20 to 200 cm⁻¹ apart.", "positions_Å": "Ge2 3.84 1.34 13.71; Si4 1.90 2.73 13.63; Si5 5.78 2.73 13.61; H75 1.89 3.60 14.85; Si83 3.12 -1.22 17.08; Si84 4.10 0.59 15.97; H85 5.79 3.60 14.83; H86 3.67 1.80 16.73; H87 5.57 0.46 16.19; H88 3.61 -1.11 18.48; H89 1.64 -1.14 17.09; H90 3.54 -2.54 16.54"}, "difference_spectrum": {"about": "r²SCAN+rVV10's harmonic spectrum of the moving groups alone, after the step less before, for a field along the normal, with Gaussian lines 20 cm⁻¹ wide at half height. These are its largest peaks above 1020 cm⁻¹ that come from the bands given, each as the km/mol of one line of the same height. A band that only shifts makes a loss beside a gain, though one of the two can be too low or too weak to be listed. Gases aren't included. Nor are any groups that were held, whose intensities can change by as much or more, as an adsorbate screens or turns them.", "peaks": [{"per_cm": 2193, "mostly": "Si–H stretch of SiH₃ on Si"}, {"per_cm": 2158, "mostly": "Si–H stretch of SiH₂ on Ge and Si"}, {"per_cm": 2129, "mostly": "Si–H stretch of SiH on Ge and two Si"}], "held_groups": "By PBEsol's forces in fields of ±0.1 V/Å, and with each bond as a local mode, the held bonds' stretches' summed normal intensity goes from 64 to 53 km/mol for 9 Si–H."}, "run_times": ["r²SCAN+rVV10 relaxation in VASP, after a rough warm-up in PBEsol, 2 runs (82 to 90 atoms): 364 to 477 s each on 32 vCPUs (AMD EPYC).", "r²SCAN+rVV10 force constants and dipole derivatives by finite differences in VASP, after a rough warm-up in PBEsol, 5 runs (82 to 90 atoms): 1,843 to 6,027 s each on 32 vCPUs (AMD EPYC, Intel Xeon).", "r²SCAN+rVV10 forces in two fields along the normal in VASP, after a rough warm-up in PBEsol, 2 runs (82 to 90 atoms): 475 to 585 s each on 32 vCPUs (AMD EPYC).", "rev-vdW-DF2 relaxation in VASP, after a rough warm-up in PBEsol, 2 runs (82 to 90 atoms): 578 to 691 s each on 16 vCPUs (AMD EPYC).", "rev-vdW-DF2 force constants and dipole derivatives by finite differences in VASP, after a rough warm-up in PBEsol, 3 runs (82 to 90 atoms): 2,199 to 6,894 s each on 16 vCPUs (AMD EPYC).", "rev-vdW-DF2 forces in two fields along the normal in VASP, after a rough warm-up in PBEsol, 2 runs (82 to 90 atoms): 429 to 609 s each on 16 vCPUs (AMD EPYC).", "PBEsol relaxation in VASP, after a rough warm-up in PBEsol, 2 runs (82 to 90 atoms): 599 to 653 s each on 16 vCPUs (AMD EPYC).", "PBEsol force constants and dipole derivatives by finite differences in VASP, after a rough warm-up in PBEsol, 3 runs (82 to 90 atoms): 835 to 3,458 s each on 16 vCPUs (AMD EPYC, Intel Xeon).", "PBEsol Born charges by perturbation theory in VASP, after a rough warm-up in PBEsol, 2 runs (82 to 90 atoms): 1,117 to 1,684 s each on 16 vCPUs (AMD EPYC, Intel Xeon).", "PBEsol forces in two fields along the normal in VASP, after a rough warm-up in PBEsol, 2 runs (82 to 90 atoms): 232 to 370 s each on 16 vCPUs (AMD EPYC, Intel Xeon)."]}